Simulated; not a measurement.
{"formula": "CsLiSO4", "space_group": "Pnma", "property": "point defect", "of": {"defect": "Cs vacancy"}, "method": {"name": "HSE06 supercell at one k-point, with the atoms held where r²SCAN left them after a search in PBEsol, and corrected for its size", "program": "VASP 6.6.1, with our DFT code for the band gap and the permittivities, and pydefect 0.10.1 for the correction", "known_error": "This sort of defect wasn't checked systematically, but donors' levels deeper than 0.1 eV were 0.3 eV from measured ones on average, and anion vacancies' 0.5 eV; it binds localised holes less deeply than our study in r²SCAN, by up to 2 eV in the widest gaps."}, "notes": ["The remaining notes are on the crystal's structure and ground state.", "The gap in r²SCAN is typically 20 to 30% too narrow, by our tests."], "caution": "Some of these results are doubtful; see the notes after them.", "structure": {"cell": {"a": 8.659, "b": 5.456, "c": 9.567}, "sites": [["Cs", "4c", 0.0034, 0.25, 0.2184], ["Li", "4c", 0.3204, 0.25, 0.9171], ["S", "4c", 0.2091, 0.25, 0.5798], ["O", "4c", 0.0391, 0.25, 0.5783], ["O", "4c", 0.2653, 0.25, 0.7255], ["O", "8d", 0.2316, 0.5291, 0.0071]], "relaxed_in": "r²SCAN", "starting_structure": "a measured one from the Crystallography Open Database"}, "values": {"host_band_gap_eV": 7.13, "stable_charges": [0, -1], "further_charges_may_be_stable": true, "transition_levels": [{"charges": "0/-1", "above_valence_band_eV": null, "below_conduction_band_eV": null}]}, "ground_state": {"method": "r²SCAN", "program": "our DFT code", "energy_above_hull_meV_per_atom": 0, "magnetic_order": "none"}, "notes_on_the_results": {"notes": ["The perfect crystal gains by a distortion that a defect or a carrier set off in another calculation, so it is probably unstable at 0 K, and these numbers are for the undistorted form.", "Charges from +1 to −1 were calculated, in a supercell of 56 atoms whose images lie 10.2 Å apart. There, at one mean-value k-point, away from Γ, VASP relaxed five defect structures with PBEsol, and then, with r²SCAN, the best at each charge that the defect held. A relaxation stops, often at its first step in the second functional, once it is predicted to gain under 4 meV more in the first or 8 meV in the second, and that gain is counted. One that runs out of steps may have up to 50 meV left. The size correction (after Kumagai and Oba) uses a static permittivity taken as 6.2 to 8.7 by axis. In our DFT code's perturbation theory with r²SCAN a polar vibration is imaginary, at 39i cm⁻¹, so the crystal has no static permittivity of its own, and that vibration is taken as real and very soft.", "VASP then ran HSE06 on two of the defect's structures and on the perfect cell, with the atoms held. Those are the states that were stable in r²SCAN or might become so, and the hybrid hasn't tested any other charge. The valence-band top is the perfect cell's highest level, moved by r²SCAN's step from its k-point to the true top, and the gap of 7.1 eV is HSE06's by our DFT code.", "As the Fermi level rises through the gap, the defect's charge goes from 0 to −1. (0/−1) isn't settled: at a charge of 0, the study in r²SCAN, with self-interaction taken out, traps its hole, and the hybrid binds it less than that study does, and by under 0.6 eV if at all, on a structure from that study. It isn't known whether the defect can turn positive.", "Counting from the valence-band top, the study from r²SCAN's energies, in the same gap, has (0/−1) at 1.71 eV. That study's energy at a charge of 0 isn't plain r²SCAN's, whose self-interaction tends to spread a carrier. The trapped hole's energy is taken from its orbital, as calculated in the same structure without that carrier.", "At a charge of −1, its 15 nearest O (at first 3.20 to 3.84 Å away) move about 0.05 Å outwards, its 3 nearest Li (at first 3.66 to 3.83 Å away) move about 0.1 Å inwards, and its 4 nearest S (at first 3.82 to 3.89 Å away) move about 0.05 Å outwards.", "With self-interaction taken out, the study in r²SCAN traps a hole 1.71 eV from the valence-band top, at a charge of 0. Methods can differ by half an eV or more on such a carrier, even on one structure.", "These further numbers aren't settled. A state at a charge of 0 isn't counted, since a carrier is bound less than in r²SCAN with its self-interaction taken out. If it is counted, then by HSE06's own states, at 0 and −1, (0/−1) lies 0.55 eV above the valence-band top.", "No starting structure put a second hole into the first one's distortion, so a state with two may lie lower than any here, which would deepen its level or add one.", "HSE06 often makes so wide a gap too narrow, by a few tenths of an eV or, in the widest, by over 2 eV, so levels may lie further from one edge or both than is given, and one just inside the true gap may be missed.", "Another form of this crystal is 1 meV per atom lower, so this one may be unstable to a distortion that this supercell can't hold."]}, "run_times": {"this_property": ["Our DFT code, r²SCAN single point (28 atoms, 24 k-points): 15 s on 4 vCPUs (AMD EPYC).", "Our DFT code, HSE06 single point (28 atoms, 18 k-points): 75 s on 16 vCPUs (AMD EPYC).", "Our DFT code, r²SCAN single point with band energies (28 atoms, 54 k-points, bands at 4 k-points): 20 s on 4 vCPUs (AMD EPYC).", "Our DFT code, r²SCAN DFPT Γ-point phonons, permittivity and Born charges with their ground state (28 atoms, 24 k-points, further k-points of its own for the field's response): 76 s on 16 vCPUs (AMD EPYC).", "pydefect, finite-size charge corrections, 14 runs: 2 to 4 s each on 4 vCPUs, summing to 42 s.", "Its runs, timed or not, include those on the perfect crystal, and the semilocal search for the defect's structures."]}}